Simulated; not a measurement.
{"property": "XPS core-level shifts at a defect", "host": "bixbyite Y₂O₃", "formula": "Y2O3", "space_group": "Ia-3", "defect": "Al on a site of Y next to Ge on a site of Y", "symbol": "Al_Y–Ge_Y(+1)", "charge": 1, "series": ["Core-level shifts of Al in bixbyite Y₂O₃", "Core-level shifts of Ge in bixbyite Y₂O₃", "Core-level shifts of the host's atoms around a guest on a site of Y next to Ge on a site of Y in bixbyite Y₂O₃"], "method": "Every value is calculated by DFT, and not measured, in the plane-wave PAW program VASP 6.6.1. The cell has 160 sites, on a lattice from r²SCAN in our DFT code, with one mean-value k-point, a cutoff of 410 eV, a finer grid for the density than usual and the PAW files Al_GW, Ge_d_GW, O and Y_sv. The start is the lowest state of this charge in an earlier search of many sites, shapes and spins, in r²SCAN and HSE06. Its relaxation is in the meta-GGA r²SCAN, as a closed shell. That state's bonds, charges and core levels are used to choose at most three atoms, within 5.5 Å of the defect. On that structure, r²SCAN, the screened hybrid HSE06 and the GGA PBEsol give each one's binding energy as the difference of two total energies (ΔSCF), without and with a whole core hole. Its electron leaves the cell, the valence electrons relax, and the atoms and the other core electrons are held. The hole has no spin, and there is no spin–orbit coupling. Such an energy holds a constant of the PAW file, so only its shift is given, from a reference in the same supercell. Our own code aligns each cell with the perfect one by its far atoms' core levels, and takes out the potential of a charged defect's images, as Kumagai and Oba's point charges (Phys. Rev. B 89, 195205) in the crystal's calculated static permittivity. Bader charges are from critic2, with the smooth valence density summed in the whole density's basins, so they can differ from all-electron ones. The warm-ups start from neutral atoms' density, which in a charged cell draws a harmless warning from VASP's mixer (BRMIX).", "definitions": "A positive shift is to a higher binding energy. It's that between two peaks of one sample, with one Fermi level, in the limit of few defects. A defect that moves the Fermi level also moves all the peaks together, which isn't counted. A charged defect's own potential is counted, with no screening by free carriers or by a nearby defect of the other sign. The initial-state part is from the Kohn–Sham core level in the ground state, and the screening part is the rest, which is negative where the electrons screen the hole better than at the reference. The final state is the one that an SCF with a closed shell reached, and there are no satellites, widths or intensities. Few atoms lie beside a dilute defect, so a shift doesn't show that its peak could be seen. A small v is a vacancy.", "lab_check": "This method missed its lab check, whose mark was a mean miss of 25%. On 36 shifts of a host's atom with one or two known bonds changed, r²SCAN's mean miss was 0.63 eV, or 56% of the measured shifts' mean size (59% in HSE06 and 52% in PBEsol). Of the 34 that were measured at 0.3 eV or more, it gave 33 the right sign and 1 almost no shift, but it gave the smaller shift of Si–H in silicon the wrong sign. All are lines of O, C, Si, Ge or As, so no metal's line was checked, and none was measured at a lone defect in a bulk crystal. They are of the same bond at a surface, at an interface or in a film, where its strain, screening and charge differ. Our shift was too large in 13 of the 14 where our defect was charged (mostly O–H), and too small in 15 of the 22 where it was neutral. On 6 shifts between two forms of a guest, mostly in heavily doped or implanted samples, r²SCAN's mean miss was 2.55 eV (89%), with every sign right. Most of that miss is from two shifts in SiO₂ between forms of opposite charge, which it made about 2.5 times too large.", "known_error": "In our tests in r²SCAN, a cell about twice as large moved 35 shifts at 16 charged defects by a mean 0.02 eV (1.5% of their mean size) and at most 0.08, and 12 shifts at 6 neutral ones by a mean 0.04 eV (6%) and at most 0.15, at a deep defect in silicon. A cutoff of 600 eV with harder PAW files for the light elements moved 20 shifts by a mean 0.01 eV (0.7%). Like atoms' core levels in the perfect cells differ by up to 0.04 eV, and mostly by under 0.01, so a shift of under 0.1 eV means little. Searching 61 defects again, with three times the random moves, found a lower state at 7 of their 183 stable charges (4%).", "notes": ["In our tests on a few gas molecules, the frozen core of this PAW file for Al put two Al 2p shifts a mean 0.15 eV (12%) off all-electron ΔSCF's in PySCF."], "lines": [{"line": "Al 2p", "atom": "Al1", "which": "the defect's own Al", "neighbours_in_r²SCAN": "5 O at 1.84 to 2.05 Å", "Bader_charge_in_r²SCAN_e": 2.5, "against": "the line of Al_Y(0) in the same crystal", "shift_eV": {"r²SCAN": 0.2, "HSE06": 0.2, "PBEsol": 0.19}, "agreement_between_methods": "The three methods agree on the sign. They span 0.01 eV, or 5% of their mean size.", "parts_in_r²SCAN_eV": {"initial_state": 0.27, "screening": -0.07}, "alignment_and_images_included_in_r²SCAN_eV": 0.19, "reference_sites_in_r²SCAN": [{"neighbours": "4 O at 1.85 to 1.89 Å", "Bader_charge_e": 2.49}]}, {"line": "Ge 2p", "atom": "Ge2", "which": "the defect's own Ge", "neighbours_in_r²SCAN": "4 O at 1.78 to 1.83 Å", "Bader_charge_in_r²SCAN_e": 2.39, "against": "the line of Ge_Y(+1) in the same crystal", "shift_eV": {"r²SCAN": -0.18, "HSE06": -0.19, "PBEsol": -0.17}, "agreement_between_methods": "The three methods agree on the sign. They span 0.02 eV, or 11% of their mean size.", "parts_in_r²SCAN_eV": {"initial_state": -0.2, "screening": 0.02}, "alignment_and_images_included_in_r²SCAN_eV": -0.04, "reference_sites_in_r²SCAN": [{"neighbours": "4 O at 1.82 Å", "Bader_charge_e": 2.39}]}, {"line": "O 1s", "atom": "O3", "which": "the O whose bonds the defect changes most, or one of several such, which is on or near a site of its own, 1.8 Å from the nearest part of the defect", "neighbours_in_r²SCAN": "1 Ge at 1.78 Å and 2 Y at 2.37 to 2.38 Å", "Bader_charge_in_r²SCAN_e": -1.36, "against": "the line of O in the perfect crystal", "shift_eV": {"r²SCAN": 0.83, "HSE06": 0.85, "PBEsol": 0.76}, "agreement_between_methods": "The three methods agree on the sign. They span 0.09 eV, or 11% of their mean size.", "parts_in_r²SCAN_eV": {"initial_state": 0.81, "screening": 0.02}, "alignment_and_images_included_in_r²SCAN_eV": 0.17, "reference_sites_in_r²SCAN": [{"neighbours": "4 Y at 2.25 to 2.33 Å", "Bader_charge_e": -1.47}]}], "structure_in_r²SCAN": {"shape": "One Al lies 0.40 Å from a 6-fold site of Y, with 5 O at 1.84 to 2.05 Å. One Ge lies 0.33 Å from a 6-fold site of Y, with 4 O at 1.78 to 1.83 Å. Those two atoms are 4.08 Å apart. The site of Y that holds Al is of kind 1 of 2, which has 6 O at 2.28 Å in the perfect crystal. The site of Y that holds Ge is of kind 2 of 2, which has 6 O at 2.25 to 2.33 Å in the perfect crystal.", "largest_force_eV_per_Å": 0.04, "triplet_above_the_closed_shell_at_this_structure_and_k_point_eV": 4.38, "nearest_and_most_shifted_atoms": {"columns": "atom, x, y and z (Å from the defect's middle), Bader charge (e), and initial-state shift (eV; Al 2p, Ge 2p, O 1s and Y 3d) from its own site in the perfect crystal, or for one of the defect's own atoms from its reference", "rows": ["Al1 -1.446 -0.163 1.428 +2.50 +0.27", "Ge2 1.446 0.163 -1.427 +2.39 -0.20", "O3 0.807 1.385 -0.298 -1.36 +0.81", "O4 2.639 1.024 -2.487 -1.41 +1.16", "O5 0.588 -1.012 -2.526 -1.39 +1.24", "O6 2.544 -0.849 -0.375 -1.41 +1.20", "O7 -2.663 -1.269 2.259 -1.55 +0.26", "O8 -0.565 -1.297 0.235 -1.52 -0.30", "O9 -2.014 1.327 2.595 -1.54 +0.12", "O10 -2.357 0.891 0.019 -1.54 +0.17", "O11 0.019 -0.787 2.717 -1.52 +0.08", "O12 -0.244 1.756 -2.856 -1.43 -0.21", "Y13 -1.188 -2.553 3.585 +2.20 +0.22", "Y14 -3.461 0.056 3.947 +2.20 +0.17", "Y15 1.294 -2.096 1.244 +2.21 +0.40", "Y16 -3.722 2.317 1.316 +2.20 +0.29", "Y17 -1.103 2.603 -1.041 +2.22 +0.44", "Y18 4.093 0.117 1.291 +2.22 +0.43", "Y19 1.521 3.042 1.234 +2.21 +0.46", "Y20 1.519 -2.893 -3.991 +2.20 +0.57"]}, "references": {"Al_Y(0)": "One Al lies on a 6-fold site of Y, with 4 O at 1.85 to 1.89 Å. The site of Y that holds Al is of kind 2 of 2, which has 6 O at 2.25 to 2.33 Å in the perfect crystal.", "Ge_Y(+1)": "One Ge lies on a 6-fold site of Y, with 4 O at 1.82 Å. The site of Y that holds Ge is of kind 2 of 2, which has 6 O at 2.25 to 2.33 Å in the perfect crystal."}, "primitive_cell_Å": ["5.3045 5.3045 5.3045", "5.3045 -5.3045 -5.3045", "-5.3045 5.3045 -5.3045"], "supercell_matrix": [[-1, 1, 0], [0, -1, 1], [1, 2, 1]], "nearest_image_Å": 15}, "run_times": ["r²SCAN relaxation in VASP, with core levels and a triplet's single point, 3 runs (160 atoms): 1,221 to 2,828 s each on 16 vCPUs (AMD EPYC, Intel Xeon).", "r²SCAN relaxation of the perfect cell in VASP, with core levels (160 atoms): 748 s on 16 vCPUs (AMD EPYC).", "r²SCAN single point in VASP, and its Bader charges in critic2, 4 runs (160 atoms): 571 to 1,003 s each on 16 vCPUs (AMD EPYC).", "r²SCAN single points without a core hole and with each, in VASP, from a semilocal warm-up, 4 runs (160 atoms): 850 to 3,870 s each on 16 vCPUs (AMD EPYC, Intel Xeon).", "HSE06 single point without a core hole, in VASP, from a semilocal warm-up, 4 runs (160 atoms): 3,291 to 5,679 s each on 16 vCPUs (AMD EPYC, Intel Xeon).", "HSE06 single point with a core hole, in VASP, from a semilocal warm-up, 6 runs (160 atoms): 2,811 to 4,735 s each on 16 vCPUs (AMD EPYC, Intel Xeon).", "PBEsol single points without a core hole and with each, in VASP, from a semilocal warm-up, 4 runs (160 atoms): 345 to 1,004 s each on 16 vCPUs (AMD EPYC).", "PBEsol single point without a core hole, in VASP, from a semilocal warm-up (160 atoms): 372 s on 16 vCPUs (AMD EPYC)."]}